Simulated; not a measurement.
{"formula": "BaSr6Mg", "space_group": "Amm2", "property": "plasma frequency and Fermi velocity", "method": {"name": "r²SCAN", "program": "The DFT code and BoltzTraP2 26.3.1", "known_error": "In our tests on 28 metals, its plasma frequencies missed the measured ones by 13% in the median and were mostly too high, most of all in the magnets Fe and FeSn, at 1.7 and 2.6 times the measured."}, "notes": ["BoltzTraP2 interpolated the bands from 1554 irreducible k-points. The sums over the Fermi surface are at 300 K, without spin–orbit coupling. The plasma frequency is Drude's, unscreened. All electrons are taken to have one mean free path λ, which isn't calculated. Correlations that make electrons heavier are left out.", "These are the figures of the magnetic order that is given, and can change much with that order."], "caution": "Some of these results are doubtful; see the notes after them.", "values": {"plasma_frequency_eV": 1.58, "rms_fermi_velocity_1e5_m_per_s": 2.7, "resistivity_times_mean_free_path_1e-16_ohm_m2": 57.0, "lowest_plasma_frequency_eV": 1.19, "highest_plasma_frequency_eV": 1.94, "resistivity_times_mean_free_path_along_best_axis_1e-16_ohm_m2": 40.5, "resistivity_times_mean_free_path_along_worst_axis_1e-16_ohm_m2": 96.5}, "structure": {"cell": {"a": 4.497, "b": 13.54, "c": 13.807}, "sites": [["Ba", "2a", 0, 0, 0], ["Sr", "2a", 0, 0, 0.4554], ["Sr", "2b", 0.5, 0, 0.7222], ["Sr", "4d", 0, 0.2235, 0.2044], ["Sr", "4e", 0.5, 0.2455, 0.45], ["Mg", "2b", 0.5, 0, 0.2442]], "relaxed_in": "r²SCAN", "starting_structure": "a calculated one from the Alexandria database"}, "ground_state": {"method": "r²SCAN", "program": "dft", "energy_above_hull_meV_per_atom": 34, "magnetic_order": "ferrimagnetic"}, "notes_on_the_results": {"notes": ["Those differ slightly, which adds to the error of any difference between the runs, and can by itself fail a check.", "The plasma frequency is 1.94 eV along b, 1.54 along a and 1.19 along c, with a root mean square of 1.58.", "The resistivity times λ is 40.5 × 10⁻¹⁶ Ω m² along b, 57.0 along a and 96.5 along c, with a harmonic mean of 57.0.", "The mean plasma frequency is 1.19 eV for the majority spin and 1.04 eV for the minority spin, which add in squares. In these sums the two spins have 0.32 and 0.37 states per eV and atom, with root-mean-square velocities of 2.98 and 2.43 × 10⁵ m/s. With one relaxation time, the current's spin polarisation is 13%, in favour of the majority spin.", "The remaining notes are on the crystal's structure and ground state.", "DFT often gives a metal weak moments that the real one lacks, so this one's may not be real."]}, "run_times": {"this_property": ["r²SCAN single point with band energies (8 atoms, 216 k-points, bands at 42 k-points, spin-polarised): 3.9 min on 16 vCPUs (Intel Xeon).", "r²SCAN single point with band energies, 15 runs (8 atoms, 216 k-points, spin-polarised): from 1.8 min (bands at 235 k-points) to 4.0 min (bands at 602 k-points) on 16 vCPUs (AMD EPYC), summing to 40 min.", "BoltzTraP2, band interpolation and Boltzmann transport, 5 runs (8 atoms): from 4 s (15 bands, 97 irreducible k-points) to 22 s (16 bands, 1,554 irreducible k-points) on 4 vCPUs (AMD EPYC), summing to 41 s.", "Together these used 12 vCPU-hours."]}}